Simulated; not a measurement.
{"film": "amorphous In–Zn oxide (In:Zn = 2:1)", "defect": "one added O", "series": "Added O atoms in amorphous In–Zn oxide (In:Zn = 2:1), from site to site", "method": "Plane-wave PAW DFT in our DFT code, at the one k-point (¼, ¼, ¼) and at the film's own fixed lattice. r²SCAN found the structures, with the middle of a smooth cutoff at 330 eV in the searches and then at 540 eV. HSE06, DD-PBE0 and HISS are single points at those structures, at 510 eV. DD-PBE0 has 1/ε∞ = 0.246 of exact exchange, by the film's calculated ε∞, and HISS is a double range-separated hybrid. An even number of electrons was relaxed without spin, and then tested for a lower magnetic state in r²SCAN, but in the hybrids only at a peroxide's saddles with a narrow gap. \"HSE06, relaxed\" is no single point, but has each structure converged again in HSE06. At each charge DFT relaxed starting structures about the site. Where a first round of those gave a form of the wanted sort, with an even number of electrons, a learned potential proposed more. The lowest form of that sort was taken, which needn't be the lowest in the cell. Where hops were searched, it then settled, step by step, into any lower minimum that it reaches with its charge kept, either over less than 0.2 eV or, if that minimum is no hop away, by a way no higher than its lowest hop. The film wasn't annealed about it. At −2 the added O is an oxide ion like the rest, and is taken to be the one that is left over when all O are matched to the perfect film's sites by the least movement. At 0 two O are bonded, as a peroxide. The first starts lay within about 3.5 Å of the chosen O, and were followed wherever they relaxed to. The charge −1, which has one hole within 4.2 Å of the added O, was searched from their forms. A single hole counts as trapped if two atoms have at least 0.45 of its spin in r²SCAN, by Hirshfeld's moments. r²SCAN tends to spread a hole, and to distort the film too little about it. It may find none where a hybrid would, and the hybrids' single points may bind one too weakly. That, or a missed form, would make the correlation energy U too low. So a hole was also relaxed in HSE06 directly, with the metals pushed back from one O near the defect, and the spin set there. It began from r²SCAN's lowest minimum, or from the form with no hole, and r²SCAN's starts may include its result. In \"HSE06, relaxed\", levels and comparisons between sites take the lower of the two forms, unless that hole went over 4.2 Å away. Where it's over 0.1 eV the lower, those comparisons leave out the other methods' values that involve this charge, as a film's means always do. They leave out those values in every method where HSE06's hole didn't stay at the defect, and r²SCAN's lies over 0.2 eV above one that spread or went elsewhere. A formation energy has the Fermi level at the same method's conduction edge, counts O from ½O₂ at rest, and has Kumagai and Oba's correction for a charge's images. A level (q/q′) is the Fermi level at which those charges' lowest forms tie. Unless they say otherwise, levels are counted from the same method's conduction edge in the perfect cell, with its atoms at rest, so a positive one is in the band. The valence edge is that cell's highest filled level, and a level under it means that the holes would rather be in the band. Two charges' forms may lie at different places, and what is calculated from both then includes the energy of that move. The edges are from a 2×2×2 mesh through Γ. Electrons that spread over more than a quarter of the atoms are the band's, and give no value. Atoms' charges and spins, lengths and harmonic wavenumbers are r²SCAN's, the last with all but the defect's own atoms held. A free energy adds the ideal gases, those atoms' modes and an O₂'s spin states, less the chosen O's three modes for each O of the film that those atoms include or replace, and no other change in the film's vibrations or edges. To see whether the glass itself had relaxed, each of r²SCAN's forms was undone and relaxed, which can miss a gain. A form one hop away wasn't, and may include one. It's the end of a hop that was recorded, and others may end lower. In, Ga and Zn count as bonded to O, F or N within 2.65, 2.35 and 2.5 Å, and to Cl within 0.35 more. Two anions are bonded within 2.1 Å, or 2.3 with Cl. A metal's count of O leaves out an added O₂. Its bond to O is broken or made if it passes that length by 0.15 Å on both sides. Coordinates are in Å from the middle of the defect's anions, or from the O that has most of a lone hole, as are a form's distances to the chosen site and to other forms. The film's change leaves out any atom that is added or taken out, with its bonds.", "film's_making": "The film is modelled by 8 cubic, periodic and stoichiometric cells of 168 atoms, with no surface and no hydrogen of their own. A learned potential cooled each from a melt, at 30 K/ps from 1,900 to 700 K, at no pressure. Most compositions were cooled more slowly, but those like this one then tend to crystallise. r²SCAN relaxed the cells to zero pressure, though a cube keeps a shear stress of about 1 GPa, and aged them: it put a vacancy (neutral, and +2) or a proton at each O, or a hydride beside each metal atom, relaxed, undid that and relaxed again, and kept any form that was over 0.04 eV lower with no O–O or metal–metal bond. A wider search can still find lower ones. A sputtered or ALD film isn't made so, and its structure may differ.", "known_errors": "At 30 sites of ten such defects in three compositions, r²SCAN's search was repeated with up to twice the starts and other random shakes. Of their 55 forms, 51 kept their energy within 0.05 eV. The other four differed by 0.3 to 0.5 eV (20 to 35% of r²SCAN's mean gap), two each way, so a search can miss a lower form. In cells four times as large, relaxed again in r²SCAN at the lower cutoff and with no new search, 55 formation energies moved by 0.13 eV, and 39 levels by 0.12 (root mean squares; both about 9% of that gap). Those of charged added O, of two holes and of two trapped electrons moved by up to 0.5. At the same structures, 16 r²SCAN levels differed in VASP by 0.04 eV, and 47 formation energies by 0.08 (root mean squares; 3 and 6% of that gap). From each method's conduction edge, 27 two-electron levels of added O, and of N, F or Cl in an O's place, lay on average 0.60 eV higher in r²SCAN than in the RPA with G₀W₀'s edge, and 0.42 higher in HSE06 (20 and 14% of G₀W₀'s gap). DD-PBE0's and HISS's differed from the RPA's by 2 and 4% of it (root mean squares).", "lab_check": "No energy or level of this defect in an amorphous film was compared with a measurement, so those and their trends with composition are unchecked. We found no sound measured energy of a peroxide of In, Ga or Zn. In crystals, the enthalpies of making Li₂O₂, SrO₂ and BaO₂ from their metals' oxides and O₂ were compared with measured ones, at 298 K and with r²SCAN's harmonic modes. HSE06's were too high by 0.29 eV for each added O (a root mean square; 49% of their size), which misses our bar of 0.2 eV, DD-PBE0's by 49%, HISS's by 41% and r²SCAN's by 27%. HSE06's changes between metals were off by 17% of the measured changes, within our bar of 50%. HSE06's gap of amorphous InGaZnO₄ is 21% under measured ones, and DD-PBE0's and HISS's are 8 to 9% over.", "cell": {"atoms": "In48 Zn24 O96", "side_Å": 13.01, "film's_density_g/cm³": 6.48}, "site": "cell 6, site 77, an O that was chosen at random, apart from its cell's others", "cell's_gap_eV": {"r²SCAN": 0.78, "HSE06": 1.84, "DD-PBE0": 2.48, "HISS": 2.74, "HSE06, relaxed": 1.9}, "calculated_static_permittivity_in_the_correction": 14.2, "charges": [{"charge": "0", "starting_structures": "39", "it_is": "a peroxide ion", "bonds": ["O–O at 1.509 Å"], "its_anions": [{"atom": "O", "its_metals_(and_how_many_O_each_has)": "Zn at 2.02 Å (5 O), In at 2.31 Å (6 O)", "Bader_charge_e": -0.74}, {"atom": "O", "its_metals_(and_how_many_O_each_has)": "In at 2.12 Å (5 O), Zn at 2.15 Å (5 O), Zn at 2.16 Å (5 O)", "Bader_charge_e": -0.7}], "from_the_chosen_site_Å": 0.43, "film's_change": {"furthest_move": "O by 0.33 Å"}, "atoms_within_3.5_Å_xyz": "O -0.42 -0.52 -0.34; O 0.42 0.52 0.34; Zn 0.47 -1.46 1.21; In -0.94 2.13 0.49; Zn 2.09 0.80 -0.98; O 0.78 0.87 -2.52; In -2.40 -0.02 -1.43; O -2.66 0.85 0.68; O 2.34 -1.24 -1.11; O -1.70 2.08 -1.48; In 0.93 -1.25 -2.78; O -1.01 -1.69 2.59; O -2.76 -1.82 -0.27; O -1.33 -1.37 -2.79; In -2.76 -0.94 1.73; O 0.01 -3.39 0.53; In -1.23 -2.99 -1.16; O 2.76 2.08 0.31; O 2.25 -2.12 1.59", "its_own_atoms'_wavenumbers_cm⁻¹": [838, 467, 405, 267, 251, 183], "formation_energy_eV": {"r²SCAN": 0.67, "HSE06": 0.85, "DD-PBE0": 0.84, "HISS": 0.75, "HSE06, relaxed": 0.83}, "to_add_for_a_free_energy_eV": {"against": "0.2 bar of O₂"}}, {"charge": "−1", "starting_structures": "16, of which 6 trapped their charge on other atoms and 9 spread the hole over many atoms", "its_anions": [{"atom": "O", "its_metals_(and_how_many_O_each_has)": "Zn at 1.99 Å (5 O), In at 2.23 Å (6 O), In at 2.26 Å (6 O), In at 2.29 Å (6 O)", "Bader_charge_e": -1.13, "spin": 0.3}], "atoms_with_at_least_0.1_of_the_hole's_spin": [{"atom": "O", "its_metals_(and_how_many_O_each_has)": "Zn at 1.98 Å (5 O), In at 2.07 Å (5 O), Zn at 2.10 Å (5 O)", "Bader_charge_e": -0.94, "spin": 0.55, "is_the_defect's_own_atom": false}, {"atom": "O", "its_metals_(and_how_many_O_each_has)": "Zn at 1.99 Å (5 O), In at 2.23 Å (6 O), In at 2.26 Å (6 O), In at 2.29 Å (6 O)", "Bader_charge_e": -1.13, "spin": 0.3, "from_the_first_Å": 2.32, "is_the_defect's_own_atom": true}], "from_the_chosen_site_Å": 1.61, "film's_change": {"furthest_move": "O by 0.72 Å", "move_over_0.5_Å": "2 O", "bonds_broken": "1 In–O", "bonds_made": "1 In–O"}, "atoms_within_3.5_Å_xyz": "O 0.00 0.00 0.00; Zn 0.95 -0.39 1.70; In -1.91 0.83 -0.79; In -0.77 -2.09 -0.41; In 1.25 -0.23 -1.90; O 1.11 1.54 1.33; O -0.92 -0.42 -2.36; O -2.43 -0.97 0.35; O 2.81 -0.32 -0.38; O 1.24 1.89 -1.76; O 0.50 -2.60 1.20; O 0.99 -2.37 -1.54; O -2.17 1.67 1.36; Zn 2.54 1.74 -0.20; In -0.43 2.92 1.20; O -1.26 2.96 -0.76; O -0.53 -0.79 3.16; In -2.34 -0.13 2.37", "formation_energy_eV": {"r²SCAN": 0.58, "HSE06": 0.9, "DD-PBE0": 0.6, "HISS": 0.48, "HSE06, relaxed": 0.85}, "of_which_the_images'_correction_in_r²SCAN_eV": 0.08, "the_hole_as_it_relaxed_in_HSE06_directly,_with_that_method's_lengths_and_spins": {"its_anions": [{"atom": "O", "its_metals_(and_how_many_O_each_has)": "Zn at 1.94 Å (4 O), In at 2.21 Å (6 O), In at 2.26 Å (6 O), In at 2.31 Å (6 O)", "spin": 0.2}], "atoms_with_at_least_0.1_of_the_hole's_spin": [{"atom": "O", "its_metals_(and_how_many_O_each_has)": "Zn at 1.94 Å (4 O), In at 2.07 Å (5 O), Zn at 2.18 Å (5 O)", "spin": 0.68, "is_the_defect's_own_atom": false}, {"atom": "O", "its_metals_(and_how_many_O_each_has)": "Zn at 1.94 Å (4 O), In at 2.21 Å (6 O), In at 2.26 Å (6 O), In at 2.31 Å (6 O)", "spin": 0.2, "from_the_first_Å": 2.39, "is_the_defect's_own_atom": true}], "from_the_chosen_site_Å": 1.61, "from_the_other_charges'_forms_Å": {"0": 1.2, "−2": 0.1}, "film's_change": {"furthest_move": "In by 1.37 Å", "move_over_0.5_Å": "2 In, 6 O and 2 Zn", "bonds_broken": "6 In–O and 3 Zn–O", "bonds_made": "3 In–O and 1 Zn–O"}, "formation_energy_eV": {"HSE06, relaxed": 0.81}, "notes": ["This is from a second start. From the first, which isn't counted, the hole went to an O 6.0 Å away, where it lies 0.15 eV lower."]}}, {"charge": "−2", "starting_structures": "48", "it_is": "an oxide ion", "its_anions": [{"atom": "O", "its_metals_(and_how_many_O_each_has)": "Zn at 1.97 Å (4 O), In at 2.14 Å (6 O), In at 2.25 Å (6 O), In at 2.26 Å (6 O)", "Bader_charge_e": -1.31}], "from_the_chosen_site_Å": 1.72, "film's_change": {"furthest_move": "In by 1.48 Å", "move_over_0.5_Å": "2 In, 6 O and 2 Zn", "bonds_broken": "5 In–O and 3 Zn–O", "bonds_made": "3 In–O and 1 Zn–O"}, "atoms_within_3.5_Å_xyz": "O 0.00 0.00 0.00; Zn 1.09 0.12 1.63; In -0.79 -1.87 -0.69; In -1.89 0.97 -0.73; In 1.29 -0.08 -1.85; O -0.87 -0.31 -2.41; O -2.51 -0.91 0.12; O 2.78 -0.20 -0.24; O 1.32 2.02 1.50; O 1.28 2.03 -1.71; O 1.07 -2.25 -1.63; O -2.08 1.61 1.47; O 0.34 -2.83 1.03; In -2.18 -0.48 2.18; O -0.30 -0.56 3.12; Zn 2.53 1.97 -0.15; In -0.42 3.01 1.27; O -1.24 3.07 -0.69", "its_own_atoms'_wavenumbers_cm⁻¹": [568, 386, 378], "formation_energy_eV": {"r²SCAN": -0.04, "HSE06": -0.12, "DD-PBE0": -0.7, "HISS": -1.1, "HSE06, relaxed": -0.2}, "of_which_the_images'_correction_in_r²SCAN_eV": 0.34, "to_add_for_a_free_energy_eV": {"against": "0.2 bar of O₂"}}], "between_the_charges'_forms_in_r²SCAN_Å": {"0 and −1": 1.2, "0 and −2": 1.3, "−1 and −2": 0.1}, "levels_from_the_conduction_edge_eV": {"(0/−2)": {"r²SCAN": -0.36, "HSE06": -0.48, "DD-PBE0": -0.77, "HISS": -0.92, "HSE06, relaxed": -0.52}, "(0/−1)": {"r²SCAN": -0.09, "HSE06": 0.05, "DD-PBE0": -0.24, "HISS": -0.27, "HSE06, relaxed": -0.02}, "(−1/−2)": {"r²SCAN": -0.63, "HSE06": -1.02, "DD-PBE0": -1.3, "HISS": -1.58, "HSE06, relaxed": -1.01}}, "those_levels_over_the_valence_edge_eV": {"(0/−2)": {"r²SCAN": 0.42, "HSE06": 1.35, "DD-PBE0": 1.71, "HISS": 1.82, "HSE06, relaxed": 1.39}, "(0/−1)": {"r²SCAN": 0.69, "HSE06": 1.89, "DD-PBE0": 2.24, "HISS": 2.48, "HSE06, relaxed": 1.88}, "(−1/−2)": {"r²SCAN": 0.15, "HSE06": 0.82, "DD-PBE0": 1.18, "HISS": 1.16, "HSE06, relaxed": 0.89}}, "correlation_energy_U,_the_second_electron's_level_less_the_first's_eV": {"r²SCAN": -0.54, "HSE06": -1.07, "DD-PBE0": -1.06, "HISS": -1.31, "HSE06, relaxed": -0.98}, "stablest_of_these_charges_at_the_conduction_edge,_before_any_hop": {"r²SCAN": "−2", "HSE06": "−2", "DD-PBE0": "−2", "HISS": "−2", "HSE06, relaxed": "−2"}, "those_methods_agree_on_it": true, "notes": ["At charge −2, this is the form into which it settled while its hops were searched, 0.03 eV under the first search's lowest in r²SCAN.", "At charge −2, the film doesn't go back once the defect is undone, but in r²SCAN stays 0.40 eV over where it began.", "At charge −1, r²SCAN's search also reached a form that is 0.19 eV lower, but isn't counted, as it traps its charge on other atoms.", "At charge −1, r²SCAN's search also reached a form that is 0.21 eV lower, but isn't counted, as it spreads its hole over many atoms."], "note_on_the_runs": "A run of rough relaxations has up to four, with the time of all and the steps of the longest.", "run_times": ["rough r²SCAN relaxations of a search, in our DFT code, 47 runs (168 to 169 atoms): 49 to 1,613 s each on 4 vCPUs (AMD EPYC, Intel Xeon).", "relaxations with a learned potential, and not DFT, 2 runs (169 atoms): 5 to 7 s each on one shared H100.", "r²SCAN relaxation and single point, in our DFT code, 6 runs (168 to 169 atoms): 157 to 641 s each on 8 vCPUs (AMD EPYC, AMD EPYC 9755).", "single points in HSE06, DD-PBE0, HISS, with the search for lower states, in our DFT code, 3 runs (169 atoms): 38 to 111 s each on one H100.", "HSE06 relaxation and single point, in our DFT code, 6 runs (169 atoms): 22 to 83 s each on one H100.", "r²SCAN force constants by finite differences, in our DFT code, 4 runs (168 to 169 atoms): 188 to 416 s each on 8 vCPUs (AMD EPYC, AMD EPYC 9755, Intel Xeon).", "the molecule O₂ in each method, in our DFT code (2 atoms): 246 s on 8 vCPUs (AMD EPYC).", "single points in HSE06, DD-PBE0, HISS, with the search for lower states, in our DFT code (169 atoms): 936 s on 16 vCPUs (Intel Xeon).", "HSE06 relaxation and single point, in our DFT code (169 atoms): 369 s on 16 vCPUs (AMD EPYC).", "single points in HSE06, DD-PBE0, HISS, with the search for lower states, in our DFT code (168 atoms): 42 s on one H200.", "HSE06 relaxation and single point, in our DFT code (168 atoms): 20 s on one H200.", "single points in r²SCAN, HSE06, DD-PBE0, HISS, with the search for lower states, in our DFT code (168 atoms): 130 s on one H200.", "single points in HSE06, with the search for lower states, in our DFT code (168 atoms): 42 s on one H100."]}